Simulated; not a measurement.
{"step": "Cu(P(CH3)3)(acac)* → Cu(CH3C(O)CHC(CH2)O)(P(CH3)3)* + H*", "covered_by": "Cu*, 40 in the cell, or 21.9 a nm²", "abbreviations": {"acac": "acetylacetonate, C5H7O2"}, "face": "θ-CuAl₂(001)", "about": "Part of a network of reactions for the thermal atomic layer deposition of CuAl2 on itself. The slab was cut from the crystal at rev-vdW-DF2's lattice (a = 6.044, c = 4.870 Å), and is 7.1 Å thick, with its lowest 55% of atoms held and Al outermost. In rev-vdW-DF2 it had the lowest surface energy of 29 endings of 9 low-index faces that aren't polar, each in its smallest cell, at chemical potentials midway between those of the film's equilibria with its two neighbouring solids. In rev-vdW-DF2's tests of this slab with Cl, CO and an adatom, a finer k-mesh than the energies' moved an energy of adsorption by up to 0.07 eV (5.8%), a wider cell (where the site was the same) by 0.02 eV (1.8%), and more held layers by 0.10 eV (8.0%), where the percentages are of those energies' mean size. The film is taken to be this form of the crystal, though it may grow in another, or be amorphous.", "method": "Plane-wave PAW DFT in our DFT code. rev-vdW-DF2 made the structures and vibrations, from starts that learned potentials proposed, and r²SCAN+rVV10, optB88-vdW and RPBE are single points on those structures. optB88-vdW is close kin to rev-vdW-DF2, so their agreement shows little. RPBE has no dispersion, so it binds large fragments too weakly, to the slab and to each other. A star marks what is adsorbed. Energies are electronic, with no zero-point energy unless they say so. PET-MAD ran with D3 dispersion. The slab is Al80Cu30, with its lowest 60 atoms held, in a cell of 1.83 nm² by 27.5 Å, with a dipole correction. Its k-mesh is 2×2 shifted for structures and 3×3 for energies, which are extrapolated from a Gaussian smearing of 0.2 eV. Each energy had a search for lower electronic states. rev-vdW-DF2's also tested for a magnet, and the other methods have spin only where it found one. In a bond or a structure the slab's atoms are marked (s) and the layer's (l), and z is from the slab's highest atom under the layer alone. Atoms count as bonded within 1.22 times the sum of their covalent radii plus 0.1 Å, and hollows of different stacking aren't told apart. Wavenumbers are with the slab held still, so by the reduced mass the stretch of a bond to one of its atoms is too low, by up to about half where that atom is much the lighter. The layer is held still too, so the stretch of a heavy atom's bond to one of its light atoms can be several times too low. The layer serves as the surface. Its atoms stay near their places in the lowest arrangement found in which all touch the slab, and none of the slab's moves by over about 1.8 Å. Each energy is taken against that layer alone. Whatever the equation names is added to the whole layer. Whether such a layer would form, or last at a process's temperature, isn't tested here. Each reactant and product is at its lowest found, in a cell of its own with the whole layer.", "the_layer_alone_in_rev-vdW-DF2": {"copies_by_their_bonds": {"Cu to 1 Al": 15, "Cu to 4 Al": 12, "Cu to 6 Al and 2 Cu": 3, "Cu to 2 Al": 3, "Cu to 3 Al and 1 Cu": 2, "Cu to 3 Al": 2, "Cu to 7 Al and 2 Cu": 1, "Cu to 6 Al and 1 Cu": 1, "Cu to 6 Al": 1}, "contacts_of_bonding_length_between_copies": {"Cu–Cu": 100}, "it_rebuilds_the_face": "It moves atoms of the slab by up to about 1.6 Å."}, "search": "The learned potential PET-MAD began 18 scans and 40 guesses with the bonds half made, and refined the lowest. DFT tried 3 of its lowest paths, and a lower one may exist. Moves between sites are taken to be faster than the step.", "known_errors": ["Against 15 barriers of small molecules on Ru, Rh, Ir and NiAl, derived from measurements (three are those of functionals that match molecular beams, one of them RPBE), the mean absolute error was 0.41 eV (46% of the mean size) in rev-vdW-DF2, 0.50 (55%) in r²SCAN+rVV10, 0.35 (39%) in optB88-vdW and 0.16 (18%) in RPBE. On average rev-vdW-DF2 put the 7 from the gas 0.56 eV (77%) too low, the 5 splittings on the surface 0.29 eV (31%) too low and the 3 recombinations 0.28 eV (22%) too high. In rev-vdW-DF2, 29 differences between them of over 0.2 eV (0.87 on average) were 58% off, and 86% had the right sign. So rev-vdW-DF2 missed our pass mark (0.2 eV and 25%, with differences under 50% off and 85% right in sign). RPBE met it. Trends between faces are barely tested. No measured case had a halogen, a precursor or a large ligand, or was on Mo or a silicide.", "In all 26 whole reactions that were checked against tabulated enthalpies (of metal halides, carbonyls and RuO₄), all four methods put the way from the gaseous precursor to the film too far uphill, by a mean 1.6 to 1.9 eV a molecule (47% to 57% of the mean size). Their spread doesn't show this error, and how it's shared among the steps is unknown.", "That check is of clean faces. Among spectators only two values were checked, water's binding among O on Ru and CO's barrier to burning among O on Rh (with 0.44 of a layer, against the measured 0.5), and the mean absolute error was 0.18 eV (20% of the mean size) in rev-vdW-DF2, 0.33 (37%) in r²SCAN+rVV10, 0.18 (21%) in optB88-vdW and 0.27 (30%) in RPBE. These are too few for a pass.", "A lower arrangement may exist. A fragment that is no step's reactant has seldom had such a start.", "Of 161 random states and tops on covered faces, a search twice as long from another seed found one lower by over 0.1 eV for 29 (18%), by 1.12 eV at most, and only a higher one for 25. It found one for 1 of the 2 that had none.", "In 14 random cases with no spin in the narrower cells, VASP's r²SCAN+rVV10 gave the saddles' heights over their two ends within 0.008 eV of this program's on average (1.0% of their mean size), and 0.04 eV at worst."], "outcome": "The top is a saddle that was converged on DFT's forces, with a negative curvature along its mode. DFT relaxations from its two sides gave the structures before and after it. Those could stop at 0.05 eV/Å, so either may be a shelf and no true minimum.", "top_above_the_reactants_eV": {"covered": {"rev-vdW-DF2": 1.06, "r²SCAN+rVV10": 1.07, "optB88-vdW": 1.09, "RPBE": 1.36, "range": "0.30 eV, 26% of their mean size (0.03 eV without RPBE)"}, "clean": {"r²SCAN+rVV10": 1.81, "optB88-vdW": 1.79, "RPBE": 1.77}}, "top_above_the_free_molecule_eV": {"covered": {"rev-vdW-DF2": -1.76, "r²SCAN+rVV10": -2.53, "optB88-vdW": -1.86, "RPBE": 0.83, "range": "3.36 eV, 193% of their mean size (0.77 eV without RPBE)", "signs": "differ, but only by RPBE's"}, "clean": {"r²SCAN+rVV10": -2.16, "optB88-vdW": -2.19, "RPBE": 0.01}}, "rise_of_the_top_from_the_clean_face_eV": {"r²SCAN+rVV10": -0.37, "optB88-vdW": 0.33, "RPBE": 0.83, "signs": "differ"}, "rates": {"about": "By transition-state theory, at kT/h over the highest in free energy of the top and the two sides, with no tunnelling, diffusion or count of equivalent paths. Where two fragments meet, a constant is per site, and is to be multiplied by both coverages. The adsorbate's atoms vibrate harmonically on a rigid slab, with imaginary modes and those under 50 cm⁻¹ raised to that, which understates the entropy of what is loosely bound. They leave out the layer's own vibrations and the entropy of its arrangements. The products apart have no energy here, so no rise to them is counted.", "°C": [200, 300, 400], "forward": {"rev-vdW-DF2_zero_point_change_to_the_top_eV": -0.16, "rev-vdW-DF2_prefactor_over_the_top_at_300_°C_per_s": "3.6e+11", "log10_rate_constant_per_s": {"rev-vdW-DF2": [2.0, 3.7, 4.9], "r²SCAN+rVV10": [1.9, 3.6, 4.8], "optB88-vdW": [1.7, 3.4, 4.6], "RPBE": [-1.2, 1.0, 2.6], "range": [3.2, 2.7, 2.3], "range_without_RPBE": [0.3, 0.3, 0.3]}}, "from_the_gas": {"about": "Of an ideal gas that is trapped at every collision, and then either leaves or takes this step, on 15 sites a nm².", "collisions_per_site_and_s_at_10_Pa": [5200.0, 4700.0, 4400.0], "log10_chance_per_collision": {"rev-vdW-DF2": [0.0, 0.0, 0.0], "r²SCAN+rVV10": [0.0, 0.0, 0.0], "optB88-vdW": [0.0, 0.0, 0.0], "RPBE": [-14.8, -13.4, -12.3], "range": [14.8, 13.4, 12.3], "range_without_RPBE": [0.0, 0.0, 0.0]}}}, "in_rev-vdW-DF2": {"apart": {"Cu(P(CH3)3)(acac)*": "Cu to 4 Cu; O to 1 Cu (×2); C to 1 Cu"}, "along_the_path": {"before": {"eV_against_the_top_on_the_structures_mesh": -0.88, "parting_C11–H14_Å": 1.11, "bonded": "Cu to 5 Cu; O to 1 Cu (×2); C to 1 Cu"}, "top": {"eV_against_the_top_on_the_structures_mesh": 0.0, "parting_C11–H14_Å": 1.67, "bonded": "Cu to 5 Cu; C to 1 Cu (×3); O to 1 Cu (×2); H to 1 Cu"}, "after": {"eV_against_the_top_on_the_structures_mesh": -0.84, "parting_C11–H14_Å": 2.94, "bonded": "Cu to 5 Cu; O to 1 Cu (×2); C to 1 Cu (×2); H to 3 Cu"}}, "at_the_top": {"bonds_to_the_slab_Å": {"Cu1–Cu(l)": [2.5, 2.53, 2.54, 2.63, 2.65], "C6–Cu(l)": [2.38], "O7–Cu(l)": [2.14], "C8–Cu(l)": [2.17], "C11–Cu(l)": [2.3], "H14–Cu(l)": [1.61], "O15–Cu(l)": [2.04]}, "own_bonds_Å": {"C2–C6": 1.51, "Cu1–O7": 2.12, "C6–O7": 1.3, "C6–C8": 1.43, "C8–C10": 1.45, "C10–C11": 1.44, "Cu1–O15": 2.18, "C10–O15": 1.31, "Cu1–P20": 2.25, "C16–P20": 1.83, "P20–C21": 1.83, "P20–C25": 1.83}, "bader_charge_e": -0.48, "bader_charges_e": {"Cu1": 0.36, "C2": 0.01, "C6": 0.69, "O7": -1.14, "C8": -0.15, "C10": 0.7, "C11": -0.15, "O15": -1.14, "C16": -0.54, "P20": 1.59, "C21": -0.55, "C25": -0.52}, "work_function_eV": {"the_layer_alone": 4.74, "with_it": 3.88}, "wavenumbers_cm-1": "977i 36 43 53 78 85 97 105 113 147 152 159 164 175 189 203 211 214 216 219 236 242 247 271 280 323 374 385 455 510 531 630 648 687 712 717 718 770 823 825 835 872 927 932 933 936 973 990 999 1026 1156 1221 1264 1265 1285 1320 1345 1363 1390 1397 1399 1400 1407 1410 1413 1421 1426 1438 1485 2923 2925 2928 2939 2988 2992 2999 3008 3011 3023 3026 3029 3036 3065 3075"}}, "notes": ["The two faces' tops are bound in unlike ways, so their difference includes a change of path."], "doubts": ["Some of these results are doubtful; see the notes after them."], "notes_on_the_results": {"doubts": ["Cu(P(CH3)3)(acac)* moves distant atoms of the slab or the layer by up to 0.8 Å, so its energy may include a change of the face itself.", "Cu(P(CH3)3)(acac)* is 0.21 eV higher in rev-vdW-DF2 in the lowest pose found with no bond past the usual limit.", "In rev-vdW-DF2 1 of 4 starts of Cu(P(CH3)3)(acac)* didn't stay as they were. The lowest of those became Cu(P(CH3)3)* + acac*, 0.25 eV below the given state, which may be short-lived.", "On PET-MAD 42 of 112 starts of Cu(P(CH3)3)(acac)* broke up, so it may split as it lands. Its state is only the lowest that stayed whole.", "The top moves distant atoms of the slab or the layer by up to 0.94 Å, so its energy may include a change of the face itself.", "The layer itself may not last. In rev-vdW-DF2 a structure of it in which one of the slab's atoms left its site lay 0.98 eV lower, and was set aside."]}, "run_times": ["a search for a fragment's layers with the learned potential PET-MAD (153 atoms): 6,309 s on 16 vCPUs (AMD EPYC).", "anneals by molecular dynamics, and relaxations with a learned potential, and not DFT (150 atoms): 49 s on one shared H100.", "relaxations with a learned potential, and not DFT (150 atoms): 2 s on one shared H100.", "rev-vdW-DF2 relaxation of a slab in our DFT code, 5 runs (150 atoms): 267 to 1,062 s each on 16 vCPUs (AMD EPYC, Intel Xeon).", "a run of our DFT code that needed more memory, 3 runs (150 to 178 atoms): 315 to 640 s each on 16 vCPUs (AMD EPYC, Intel Xeon).", "rev-vdW-DF2 single point on a slab in our DFT code, with a search for lower electronic states, 3 runs (150 to 178 atoms): 275 to 579 s each on 32 vCPUs (AMD EPYC, Intel Xeon).", "a search for a fragment's poses with the learned potential PET-MAD (178 atoms): 5,421 s on 16 vCPUs (Intel Xeon).", "a search for a step's saddles with the learned potential PET-MAD (178 atoms): 1,728 s on 16 vCPUs (Intel Xeon).", "rev-vdW-DF2 search for a saddle and its ends in our DFT code, with the learned potential PET-MAD choosing the steps (178 atoms): 3,254 s on 16 vCPUs (AMD EPYC).", "r²SCAN+rVV10 single point on a slab in our DFT code, with a search for lower electronic states, 2 runs (150 to 178 atoms): 357 to 415 s each on 16 vCPUs (AMD EPYC, Intel Xeon).", "optB88-vdW single point on a slab in our DFT code, with a search for lower electronic states, 2 runs (150 to 178 atoms): 139 to 427 s each on 16 vCPUs (Intel Xeon).", "RPBE single point on a slab in our DFT code, with a search for lower electronic states, 2 runs (150 to 178 atoms): 112 to 118 s each on 16 vCPUs (AMD EPYC, Intel Xeon).", "rev-vdW-DF2 single point on a slab in our DFT code, with a search for lower electronic states (150 atoms): 130 s on 16 vCPUs (Intel Xeon).", "rev-vdW-DF2 force constants of an adsorbate by finite differences in our DFT code, 5 runs (178 atoms): 1,546 to 1,733 s each on 16 vCPUs (AMD EPYC, Intel Xeon)."]}